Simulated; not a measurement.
{"formula": "Hf2Pd2GaSb", "space_group": "I-42d", "property": "Mössbauer parameters", "of": {"nucleus": "121Sb"}, "method": {"name": "r²SCAN", "program": "dft", "known_error": "In our tests its isomer shifts missed 16 measured ones by 0.5 mm/s on average, and its quadrupole couplings missed 83 measured ones of various elements, three of them Sb's, by 10% in the median."}, "notes": ["The parameters are for atoms at rest. Velocities are for the γ ray of 37.13 keV. The coupling is eQVzz, for the ground level's tabulated quadrupole moment Q of −543 mb (Stone, IAEA, INDC(NDS)-0833, 2021).", "The isomer shift is against InSb, from the density at the nucleus by a straight line that is fitted to the measured shifts of 16 sites. In our tests that line put InSb itself at +0.47 mm/s, and not at zero. How well it ranks similar crystals hasn't been tested.", "Spin–orbit coupling is left out, which can move the gradients at and beside Hf and Sb. In our tests it moved some heavy elements' by next to nothing, and Bi's in Bi₂Se₃ by over half.", "The remaining notes are on the crystal's structure and ground state.", "In an intermetallic compound, boride, carbide or silicide of a transition metal, the gap in r²SCAN can be too wide as well as too narrow."], "values": {"sites": {"Sb": {"isomer_shift_mm_per_s": 2.38, "quadrupole_coupling_mm_per_s": -0.93, "Vzz_1e21_V_per_m2": 2.13, "asymmetry": 0, "Vzz_axis": "along c"}}}, "structure": {"cell": {"a": 6.235, "c": 12.431}, "sites": [["Hf", "8c", 0, 0, 0.2435], ["Pd", "8d", 0.2469, 0.25, 0.125], ["Ga", "4a", 0, 0, 0], ["Sb", "4b", 0, 0, 0.5]], "relaxed_in": "r²SCAN", "starting_structure": "a calculated one from the Open Quantum Materials Database"}, "ground_state": {"method": "r²SCAN", "program": "dft", "energy_above_hull_meV_per_atom": 0, "magnetic_order": "none"}, "notes_on_the_results": {"notes": ["By Löwdin's projections, Sb's valence shell holds 1.49 s and 3.74 p electrons, of which the p orbital along the axis of Vzz holds 1.24 electrons, and the two across it 1.25 each on average. These counts move charge from anions to cations, so they compare only between sites with like neighbours, and to about 0.03 electron. In our tests an imbalance of under 0.2 electron followed the gradient poorly. In a few test crystals an s electron was worth about −19 mm/s of shift, and a p electron +1."]}, "run_times": {"this_property": ["r²SCAN single point with electric field gradients (12 atoms, 147 k-points): 25 s on 4 vCPUs (AMD EPYC).", "r²SCAN single point (12 atoms, 147 k-points): 32 s on 4 vCPUs (AMD EPYC).", "Together these used 3.8 vCPU-minutes."]}}